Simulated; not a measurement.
{"formula": "TiPt8", "space_group": "I4/mmm", "property": "lattice thermal conductivity", "of": {"temperature_K": 600}, "method": {"name": "the phonons' Boltzmann equation with three-phonon, four-phonon and isotope scattering but none by electrons, and wave-like tunnelling between branches, on forces from r²SCAN", "program": "The DFT code, phono3py 4.13 and FourPhonon 1.3, with our own scripts for the force constants", "known_error": "In our test on six metals, against the lattice's part in published calculations that have the electrons' scattering, three came within 15% and three were about 2 to 4 times too high, and four carbides and nitrides that we checked for their high values were 4 to 9 times too high."}, "notes": ["The conductivity is a mean over directions, for the perfect lattice as it is at 0 K, whether or not that survives to this temperature.", "The force constants were fitted to the forces in 86 randomly displaced supercells, without the long-range forces of Born charges, which need a gap.", "In r²SCAN the crystal has no gap, or one of under 0.1 eV. Heat that electrons carry, which is most of a good metal's, is left out, and so is their scattering of phonons. In our test, InAs, InSb and black phosphorus, whose calculated gaps are under 0.1 eV, came within 13% of their measured conductivities. Cu, TiC and θ-TaN came within 15% of the lattice's part in published calculations that have that scattering, but W was 4 times as high. Al was about 2 to 3.5 times as high as published even without it.", "The strongest bonds set the cubic forces' share, which says little of a loosely held atom.", "The carriers' medians are weighted by the heat that each mode carries, and that of the free path needn't be the product of the other two. These medians follow whichever modes still carry the heat, so more scattering can raise them.", "Branches are counted from the lowest at each wavevector.", "The phonons' mesh has 1,274 wavevectors, and a listed mode's share of the heat is that of all its equivalent wavevectors together. The modes nearest Γ also stand for the longer waves that the mesh misses, so their shares, and those of the lowest frequencies, depend on the mesh.", "Tunnelling between branches is in the conductivity, and is left out of the shares of the heat and of the medians. Tunnelling isn't calculated again for any figure in grains, with one isotope or without four-phonon scattering.", "The grains' walls are taken to scatter every phonon.", "This cell is nearly made up of copies of a smaller one, whose branches it folds together, so tunnelling's share isn't settled. In our test, on structures that a learned potential relaxed and with its forces, practically pure MgO, Si and AlN in cells of 16 to 64 atoms got 11 to 25% less conductivity than in their own cells, and up to 22% of it counted as tunnelling, against under 1%.", "The heat capacity and the diffusivity too are the vibrations' alone.", "The supercells' electrons are smeared by 0.2 eV, which weakens any anomaly that comes from the Fermi surface.", "Wavevectors q are in the reciprocal axes of the conventional cell.", "The values leave out spin–orbit coupling."], "structure": {"cell": {"a": 8.346, "c": 3.915}, "sites": [["Ti", "2a", 0, 0, 0], ["Pt", "8h", 0.3382, 0.3382, 0], ["Pt", "8i", 0.3289, 0, 0]], "relaxed_in": "r²SCAN", "starting_structure": "a measured one from the Crystallography Open Database"}, "values": {"conductivity_W_per_m_K": 2.6, "conductivity_by_axis_W_per_m_K": {"a": 2.5, "b": 2.5, "c": 2.9}, "isotopically_pure_conductivity_W_per_m_K": 2.6, "conductivity_in_100_nm_grains_W_per_m_K": 2.2, "lattice_thermal_diffusivity_mm2_per_s": 0.96, "isochoric_heat_capacity_MJ_per_m3_K": 2.71, "heat_carriers": {"median_free_path_nm": 6.9, "median_speed_km_per_s": 1.8, "median_lifetime_ps": 3.2, "percent_of_heat_capacity_that_carries_half_the_heat": 2.7}, "frequency_below_which_heat_is_carried_cm-1": {"50%": 66, "90%": 128}, "percent_of_heat_by_frequency_cm-1": {"0 to 20": 7, "20 to 40": 21, "40 to 60": 17, "60 to 80": 17, "80 to 100": 13, "100 to 120": 11, "120 to 140": 9, "140 to 160": 4, "over 160": 2}, "percent_of_heat_by_branch": {"1": 17, "2": 14, "3": 28, "4": 3, "5": 4, "6": 3, "7 to 27": 30}, "modes_that_carry_the_most_heat": [{"branch": 3, "at": "q = (1/7, 0, 0)", "equivalent_wavevectors": 4, "frequency_cm-1": 25, "speed_km_per_s": 4.3, "lifetime_ps": 26, "percent_of_heat": 3.4}, {"branch": 3, "at": "q = (1/7, 0, 1/13)", "equivalent_wavevectors": 8, "frequency_cm-1": 38, "speed_km_per_s": 4.2, "lifetime_ps": 13, "percent_of_heat": 3.2}, {"branch": 3, "at": "q = (0, 0, 1/13)", "equivalent_wavevectors": 2, "frequency_cm-1": 27, "speed_km_per_s": 4.0, "lifetime_ps": 40, "percent_of_heat": 2.8}, {"branch": 3, "at": "q = (1/7, 1/7, 0)", "equivalent_wavevectors": 4, "frequency_cm-1": 33, "speed_km_per_s": 4.0, "lifetime_ps": 25, "percent_of_heat": 2.6}, {"branch": 3, "at": "q = (1/7, 1/7, 1/13)", "equivalent_wavevectors": 8, "frequency_cm-1": 45, "speed_km_per_s": 4.1, "lifetime_ps": 10, "percent_of_heat": 2.0}, {"branch": 1, "at": "q = (1/7, 0, 0)", "equivalent_wavevectors": 4, "frequency_cm-1": 11, "speed_km_per_s": 1.8, "lifetime_ps": 66, "percent_of_heat": 1.6}, {"branch": 3, "at": "q = (2/7, 1/7, 1/13)", "equivalent_wavevectors": 16, "frequency_cm-1": 60, "speed_km_per_s": 3.9, "lifetime_ps": 4.6, "percent_of_heat": 1.4}, {"branch": 3, "at": "q = (2/7, 1/7, 0)", "equivalent_wavevectors": 8, "frequency_cm-1": 53, "speed_km_per_s": 3.9, "lifetime_ps": 8.7, "percent_of_heat": 1.3}], "heat_capacity_weighted_anharmonic_linewidth_percent_of_frequency": 2.8, "cubic_forces_at_classical_thermal_displacements_percent_of_harmonic": 22, "four_phonon_percent_of_heat_carrying_phonons_scattering": 11, "tunnelling_percent_of_conductivity": null}, "ground_state": {"method": "r²SCAN", "program": "dft", "energy_above_hull_meV_per_atom": 0, "magnetic_order": "none"}, "notes_on_the_results": {"notes": ["The conductivity would be 13% higher without four-phonon scattering, and 1% lower in the relaxation-time approximation.", "Our own correction for the longest sound waves, which phono3py's mesh samples poorly, gives 7% of the conductivity.", "A separate calculation of its harmonic spectrum, by frozen waves, found no imaginary mode at its own wavevectors."]}, "run_times": {"this_property": ["Drawing of randomly displaced supercells: 1 s on 4 vCPUs (AMD EPYC).", "r²SCAN single point, 90 runs: from 15 s (27 atoms, 3×3×3 k-mesh) to 4.9 min (45 atoms, 42 k-points) on 16 vCPUs, summing to 95 min.", "phono3py and FourPhonon, phonon Boltzmann transport with three-phonon scattering and randomly sampled four-phonon processes, after a fit of force constants to given forces (9 atoms, 1,274 three-phonon q-points): 2.6 min on 16 vCPUs (AMD EPYC).", "Together these used 26 vCPU-hours."]}}